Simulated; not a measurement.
{"formula": "CaNiRuO6", "space_group": "C2", "property": "lattice thermal conductivity", "of": {"temperature_K": 300}, "method": {"name": "the phonons' Boltzmann equation with three-phonon, four-phonon and isotope scattering but none by electrons or spins, and wave-like tunnelling between branches, on forces from r²SCAN+U", "program": "The DFT code, phono3py 4.13 and FourPhonon 1.3, with our own scripts for the force constants", "known_error": "In our test on six metals, against the lattice's part in published calculations that have the electrons' scattering, three came within 15% and three were about 2 to 4 times too high, and four carbides and nitrides that we checked for their high values were 4 to 9 times too high."}, "notes": ["The crystal is taken as perfectly ordered, and any mixing of its elements on one kind of site, as in a solid solution, would usually lower the conductivity, and greatly if their masses differ widely.", "The conductivity is a mean over directions, for the perfect lattice as it is at 0 K, whether or not that survives to this temperature.", "The force constants were fitted to the forces in 146 randomly displaced supercells, without the long-range forces of Born charges, which need a gap.", "The forces are those of the ferromagnetic state that was calculated, at 0 K. Heat that the spins carry is left out, and so is their scattering of phonons. That scattering would lower the lattice's part, above all where the spins are disordered.", "The strongest bonds set the cubic forces' share, which says little of a loosely held atom.", "The carriers' medians are weighted by the heat that each mode carries, and that of the free path needn't be the product of the other two. These medians follow whichever modes still carry the heat, so more scattering can raise them.", "The carriers' speed along a direction is only its part that way, and the figures that name no direction are of the mean.", "Branches are counted from the lowest at each wavevector.", "The phonons' mesh has 1,210 wavevectors, and a listed mode's share of the heat is that of all its equivalent wavevectors together. The modes nearest Γ also stand for the longer waves that the mesh misses, so their shares, and those of the lowest frequencies, depend on the mesh.", "Tunnelling between branches is in the conductivity, and is left out of the shares of the heat and of the medians.", "An element's sites are numbered in the order in which the structure lists them.", "The heat capacity and the diffusivity too are the vibrations' alone.", "The supercells' electrons are smeared by 0.2 eV, which weakens any anomaly that comes from the Fermi surface.", "Wavevectors q are in the reciprocal axes of the conventional cell. After ≡ comes the shortest equivalent one.", "The remaining notes are on the crystal's structure and ground state.", "r²SCAN+U can choose the wrong magnetic order, or give one to a crystal that really has none."], "caution": "Some of these results are doubtful; see the notes after them.", "structure": {"cell": {"a": 4.921, "b": 8.664, "c": 5.03, "beta": 90.94}, "sites": [["Ca", "2a", 0, 0, 0], ["Ni", "2b", 0, 0.3357, 0.5], ["Ru", "2b", 0, 0.6649, 0.5], ["O", "4c", 0.1276, 0.4977, 0.2947], ["O", "4c", 0.1879, 0.8183, 0.2918], ["O", "4c", 0.1835, 0.1946, 0.2924]], "relaxed_in": "r²SCAN+U (U = 2.4 eV on Ni)", "starting_structure": "a calculated one from the Alexandria database"}, "values": {"conductivity_W_per_m_K": 5.0, "conductivity_by_axis_W_per_m_K": {"a": 6.5, "b": 5.4, "c": 3.1}, "isotopically_pure_conductivity_W_per_m_K": 5.0, "conductivity_in_100_nm_grains_W_per_m_K": 3.8, "conductivity_by_axis_within_one_100_nm_grain_W_per_m_K": {"a": 4.9, "b": 4.3, "c": 2.3}, "frequency_below_which_heat_is_carried_in_100_nm_grains_cm-1": {"50%": 81, "90%": 189}, "percent_of_heat_by_the_lowest_three_branches_in_100_nm_grains": 82, "lattice_thermal_diffusivity_mm2_per_s": 1.9, "isochoric_heat_capacity_MJ_per_m3_K": 2.6, "heat_carriers": {"median_free_path_nm": 18, "median_speed_km_per_s": 3.2, "median_lifetime_ps": 5.1, "percent_of_heat_capacity_that_carries_half_the_heat": 1.4}, "heat_carriers_along_the_best_direction": {"median_speed_km_per_s": 2.9, "median_lifetime_ps": 5.4, "percent_of_heat_capacity_that_carries_half_the_heat": 0.72}, "heat_carriers_along_the_worst_direction": {"median_speed_km_per_s": 1.9, "median_lifetime_ps": 6.8, "percent_of_heat_capacity_that_carries_half_the_heat": 0.56}, "frequency_below_which_heat_is_carried_cm-1": {"50%": 70, "90%": 166}, "percent_of_heat_by_frequency_cm-1": {"0 to 25": 4, "25 to 50": 24, "50 to 75": 26, "75 to 100": 16, "100 to 125": 13, "125 to 150": 6, "150 to 175": 3, "175 to 200": 2, "200 to 225": 2, "over 225": 5}, "percent_of_heat_by_branch": {"1": 25, "2": 27, "3": 34, "4": 3, "5": 2, "6": 2, "7 to 27": 7}, "modes_that_carry_the_most_heat": [{"branch": 3, "at": "q = (1/11, 0, 0)", "equivalent_wavevectors": 2, "frequency_cm-1": 44, "speed_km_per_s": 7.2, "lifetime_ps": 32, "percent_of_heat": 3.7}, {"branch": 3, "at": "q = (1/11, 1/5, 0)", "equivalent_wavevectors": 4, "frequency_cm-1": 70, "speed_km_per_s": 6.9, "lifetime_ps": 11, "percent_of_heat": 2.4}, {"branch": 3, "at": "q = (0, 0, 1/11)", "equivalent_wavevectors": 2, "frequency_cm-1": 31, "speed_km_per_s": 5.0, "lifetime_ps": 44, "percent_of_heat": 2.4}, {"branch": 3, "at": "q = (0, 1/5, 0)", "equivalent_wavevectors": 2, "frequency_cm-1": 54, "speed_km_per_s": 6.9, "lifetime_ps": 15, "percent_of_heat": 2.1}, {"branch": 2, "at": "q = (1/11, 0, 0)", "equivalent_wavevectors": 2, "frequency_cm-1": 23, "speed_km_per_s": 3.8, "lifetime_ps": 58, "percent_of_heat": 1.9}, {"branch": 3, "at": "q = (0, 1/5, 1/11)", "equivalent_wavevectors": 4, "frequency_cm-1": 61, "speed_km_per_s": 6.4, "lifetime_ps": 8.1, "percent_of_heat": 1.5}, {"branch": 2, "at": "q = (0, 1/5, 1/11)", "equivalent_wavevectors": 4, "frequency_cm-1": 31, "speed_km_per_s": 3.8, "lifetime_ps": 22, "percent_of_heat": 1.4}, {"branch": 3, "at": "q = (1/11, 1/5, −1/11)", "equivalent_wavevectors": 4, "frequency_cm-1": 68, "speed_km_per_s": 6.0, "lifetime_ps": 10, "percent_of_heat": 1.4}], "heat_capacity_weighted_anharmonic_linewidth_percent_of_frequency": 2.1, "cubic_forces_at_classical_thermal_displacements_percent_of_harmonic": 16, "four_phonon_percent_of_heat_carrying_phonons_scattering": 7, "tunnelling_percent_of_conductivity": 5}, "ground_state": {"method": "r²SCAN+U", "program": "dft", "energy_above_hull_meV_per_atom": 84, "magnetic_order": "ferromagnetic", "kind_of_order_is_decided_in_this_method": false}, "notes_on_the_results": {"notes": ["In r²SCAN+U the crystal has no gap, or one of under 0.1 eV. Heat that electrons carry, which is most of a good metal's, is left out, and so is their scattering of phonons. In our test, InAs, InSb and black phosphorus, whose calculated gaps are under 0.1 eV, came within 13% of their measured conductivities. Cu, TiC and θ-TaN came within 15% of the lattice's part in published calculations that have that scattering, but W was 4 times as high. Al was about 2 to 3.5 times as high as published even without it. TiN, HfN, TaC and NbC, which were checked for their high values, were 4 to 9 times as high as published lattice parts.", "The conductivity would be 7% higher without four-phonon scattering, and unchanged in the relaxation-time approximation.", "Our own correction for the longest sound waves, which phono3py's mesh samples poorly, gives 10% of the conductivity.", "The grains' walls are taken to scatter every phonon. The conductivity in grains includes 0.27 W/(m K) of tunnelling, which was calculated again with the walls' scattering added to the modes' widths. The values by axis within one grain include tunnelling.", "Tunnelling isn't calculated again for the mean values without four-phonon scattering and with one isotope of each element, but is held at 0.27 W/(m K).", "By the fitted force constants, the lowest optical mode at Γ is 152 cm⁻¹, with 51% of its kinetic energy on O (18% on O2 and 17% on O1), 28% on Ca and 11% on Ni; and the lowest mode of the waves that double the cell, at q = (1, 0, 1/2) ≡ (0, 1, 1/2), is 44 cm⁻¹, with 38% of its kinetic energy on Ru, 26% on O (14% on O2 and 11% on O3), 19% on Ca and 17% on Ni. A mode can be low because its atoms are heavy, so these shares needn't show which atom is held most loosely. But a separate calculation by frozen waves gave 29 cm⁻¹ for the lowest mode of the waves that double the cell. So at least one of the two calculations is off there, and the conductivity may be too.", "A separate calculation of its harmonic spectrum, by frozen waves, found no imaginary mode at its own wavevectors.", "The remaining notes are on the crystal's structure and ground state.", "The magnetic order is undecided, since the lowest states are too close to rank with confidence.", "The crystal comes out as a metal with its U, which suits insulators: a U favours moments, and an order of charges or orbitals that would open a gap can be missed.", "The ground state leaves out spin–orbit coupling, which is strong on Ru, and can change or remove the moments, and with them the order and any gap."]}, "run_times": {"this_property": ["Drawing of randomly displaced supercells: 1 s on 4 vCPUs (AMD EPYC).", "r²SCAN+U single point, 162 runs (spin-polarised): from 20 s (27 atoms, 60 k-points) to 3.1 min (45 atoms, 45 k-points) on 16 vCPUs, summing to 3.2 h.", "phono3py and FourPhonon, phonon Boltzmann transport with three-phonon scattering and randomly sampled four-phonon processes, after a fit of force constants to given forces (9 atoms, 1,210 three-phonon q-points): 11 min on 16 vCPUs (AMD EPYC).", "Together these used 54 vCPU-hours."]}}